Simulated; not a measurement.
{"material": "amorphous Si₃₅Ba₃₃Al₃₂ oxynitride with 24% N", "nominal_atomic_percent": {"Al": 13.63, "Ba": 14.05, "N": 13.78, "O": 43.63, "Si": 14.9}, "how_its_cells_were_made": "The learned potential PET-MAD-S 1.6 cooled 6 melts of about 101 atoms (starting temperature 3900 to 4400 K) at 87 to 96 K/ps, with its pressure corrected to DFT's, to 45% of their starting temperature, and then to 300 K in a few ps. VASP, in r²SCAN+rVV10 without spin, then relaxed each glass's atoms and volume at 0 K. Springs kept the hot anions from pairing. So fast a quench leaves more disorder than a real glass has, and the composition may really crystallise or unmix.", "cell": "Number 4 of 6. One cell's values scatter about the glass's.", "atoms_in_the_cell": {"Al": 14, "Ba": 14, "N": 14, "O": 44, "Si": 15}, "structure": {"method": "A learned potential's quench, last relaxed in r²SCAN+rVV10 by our DFT code.", "cubic_cell_side_angstrom": 11.553, "positions_angstrom": {"Al": [[6.64, 8.28, 9.44], [1.06, 6.42, 3.94], [4.31, 8.1, 8.12], [10.79, 6.79, 7.66], [1.81, 6.39, 6.89], [11.42, 3.71, 6.93], [9.72, 4.89, 4.71], [4.35, 3.74, 11.35], [7.38, 7.82, 6.53], [1.79, 4.15, 1.78], [9.82, 7.37, 3.79], [4.47, 4.41, 2.74], [10.29, 3.57, 1.75], [5.45, 3.29, 5.29]], "Ba": [[2.45, 1.27, 7.24], [7.71, 2.6, 10.44], [2.23, 0.98, 2.05], [10.32, 0.34, 8.52], [9.85, 0.13, 1.76], [7.89, 6.94, 0.77], [6.52, 11.41, 7.11], [5.26, 4.79, 8.11], [0.55, 4.23, 10.17], [6.55, 9.81, 3.14], [6.86, 1.99, 2.6], [4.08, 8.06, 5.09], [0.6, 10.41, 5.13], [4.47, 10.11, 0.34]], "N": [[7.14, 9.31, 10.81], [2.79, 3.64, 3.27], [6.07, 8.44, 7.7], [8.5, 6.04, 3.91], [2.23, 5.78, 5.16], [0.99, 3.24, 5.46], [5.02, 2.79, 9.97], [8.93, 7.09, 7.28], [10.37, 3.62, 3.57], [0.73, 7.87, 7.31], [9.67, 3.93, 6.31], [6.22, 7.09, 2.93], [5.88, 4.46, 3.96], [10.69, 7.75, 2.07]], "O": [[3.58, 0.65, 10.99], [4.78, 7.9, 9.82], [6.19, 0.33, 10.35], [4.5, 0.6, 8.41], [9.76, 10.84, 6.3], [9.89, 9.03, 4.33], [0.4, 3.13, 1.28], [3.77, 3.62, 5.92], [8.48, 11.26, 3.98], [0.08, 1.16, 3.76], [3.77, 5.99, 2.34], [8.4, 2.02, 7.97], [10.13, 5.97, 9.21], [2.66, 3.98, 0.27], [6.81, 3.38, 6.42], [10.11, 5.22, 1.0], [1.24, 8.86, 9.83], [6.42, 6.62, 5.6], [7.24, 11.29, 1.13], [4.1, 8.7, 2.59], [0.21, 2.6, 8.24], [7.99, 4.57, 8.39], [1.54, 8.66, 0.91], [3.44, 6.63, 7.61], [5.19, 3.58, 1.34], [10.98, 6.28, 4.61], [0.21, 6.76, 11.32], [3.06, 9.26, 7.84], [9.03, 2.57, 1.12], [0.41, 10.36, 2.42], [0.9, 10.64, 7.83], [5.08, 7.42, 0.6], [4.66, 0.23, 2.77], [5.34, 1.56, 4.92], [0.91, 5.72, 2.19], [1.31, 8.15, 3.59], [4.79, 5.34, 10.62], [2.68, 6.9, 10.88], [8.82, 0.09, 10.62], [2.81, 0.44, 4.71], [0.47, 5.32, 7.48], [7.47, 6.69, 9.68], [5.01, 10.54, 5.12], [7.66, 9.3, 5.56]], "Si": [[7.42, 10.94, 11.08], [1.45, 9.16, 8.17], [4.28, 6.8, 10.9], [4.73, 7.27, 2.2], [8.29, 3.41, 7.16], [8.97, 10.17, 5.09], [8.61, 6.1, 8.63], [4.39, 0.29, 4.39], [4.72, 1.14, 9.93], [11.21, 6.36, 1.27], [11.5, 2.65, 4.26], [1.4, 7.86, 11.07], [6.78, 5.97, 4.1], [2.47, 4.08, 4.93], [0.57, 8.79, 2.26]]}}, "density": {"method": "The volume that VASP's r²SCAN+rVV10 gave after the learned potential's quench.", "known_error": "It was 4% from the measured density (root mean square) in 45 oxide glasses and dense films.", "g_per_cm3": 3.9}, "thermal_conductivity": {"method": "Calculated by the harmonic theory of Allen and Feldman, in r²SCAN+rVV10 without spin, by our plane-wave PAW DFT code. That relaxed the cell's atoms again at its volume, to 0.003 eV/Å, and found its force constants by perturbation theory, at 500 eV and Γ. They were interpolated to 4×4×4 wavevectors, with the long-ranged forces of the Born charges. A mode's diffusivity sums its couplings to the others by the heat flux, and we gave that sum's delta function a Gaussian's standard deviation of 1.2 meV, which is four spacings of the lower half of the modes. The modes have Bose–Einstein statistics, and the structure is frozen at every temperature. Anharmonicity, the long free paths of sound waves, any electrons' heat and a film's interfaces are left out.", "known_error": "It usually reads low, and it failed its check on films. For about 55 bulk oxide glasses at room temperature, it gave a median 0.8 of the measured value, and 0.65 to 1.1 for eight in ten. About a quarter of those were measured as diffusivities, which we multiplied by our own heat capacities. For 19 oxide and nitride films the median was 0.8 too, but that range was 0.5 to 1.6, and it predicted the changes between one laboratory's films no better than assuming none. In–Zn and In–Ga–Zn oxides read 0.45 to 0.75, and no oxide of Hf or Zr could be checked. Other temperatures are nearly unchecked, and the cold values can be much lower still, as Si₃N₄'s was at 100 K.", "at_300_k_w_per_m_k": 0.566, "along_x_y_and_z_at_300_k_w_per_m_k": [0.654, 0.453, 0.591], "by_temperature_w_per_m_k": {"100 K": 0.293, "150 K": 0.399, "200 K": 0.473, "250 K": 0.527, "300 K": 0.566, "400 K": 0.618, "500 K": 0.649, "600 K": 0.668}}, "dielectric_response": {"method": "Perturbation theory in r²SCAN+rVV10 by our DFT code, on a shifted 2×2×2 mesh, with the ions' part from the harmonic modes at Γ. One soft mode can dominate that part in a cell.", "known_error": "These weren't themselves checked against measurements. In 356 oxide cells both constants were a median 2% above those of a method in VASP, whose static constant erred by about 25% against measured oxides. That one was 1.6 to 1.8 times too high for five of nine films with much La or Zr, and only 0.4 to 0.6 of the four highest measured constants, those of Nb₂O₅, SrTa₂O₆, LaLuO₃ and a bismuth borate.", "electronic_dielectric_constant": 3.1, "static_dielectric_constant": 9.76, "mean_born_charges_e": {"Al": 2.5, "Ba": 2.65, "N": -2.21, "O": -1.96, "Si": 3.0}}, "run_times": ["r²SCAN+rVV10 relaxation, perturbation theory with a field and Allen–Feldman sums in our DFT code (101 atoms): 645 s on 16 vCPUs (AMD EPYC)."]}